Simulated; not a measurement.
{"formula": "Mg2FeWO6", "space_group": "P2_1/c", "property": "relaxed structure and formation energy", "method": {"name": "r²SCAN+U (U = 2.5 eV on Fe and 3 eV on W)", "program": "dft", "known_error": "On oxides and halides with a U in our tests, it missed measured formation enthalpies by 0.03 eV per atom and volumes by 1% on average. Its competing phases and elements may have used any of our builds. Put on one zero, their energies agreed within 0.13 meV per atom in nine of ten, but about one magnetic run in fifty ended in another state."}, "notes": ["A learned potential took the relaxation's first steps, and DFT finished it. No distortion of lower symmetry was looked for, except any that an order of spins or orbitals brings, so the crystal may be unstable against one.", "The values with spin–orbit coupling rest on a further run, with no atom moved and the spins started along c. All the others leave it out.", "The hull is built from a list of measured and predicted phases of these elements, in the same method. Most of those were relaxed by a learned potential and then loosely by DFT, which in a few left the potential's cell as it was.", "The energies of the metals with a U, and of O₂, F₂ and Cl₂, each have a shift that is fitted to measured formation enthalpies.", "A label such as O1 counts that element's sites, in the structure's order.", "The formation energy is relative to hcp Mg, Fe's fitted energy, W's fitted energy and O₂'s fitted energy.", "Its gap is called direct or indirect in the zone of the magnetic cell, which is twice as large as the crystal's primitive cell and folds its bands.", "The formation energy isn't corrected for spin–orbit coupling.", "In our tests on oxides, the gap in r²SCAN with a U missed measured ones by 0.5 eV on average, and was about as often too wide as too narrow.", "r²SCAN+U can choose the wrong magnetic order, or give one to a crystal that really has none."], "caution": "Some of these results are doubtful; see the notes after them.", "values": {"formation_energy_eV_per_atom": -2.394, "energy_above_hull_meV_per_atom": 67, "band_gap_eV": 1.98, "gap_is_direct": true, "least_direct_gap_eV": 1.98, "density_g_per_cm3": 6.05, "volume_Å3_per_atom": 10.54, "magnetic_order": "antiferromagnetic", "kind_of_order_is_decided_in_this_method": true, "net_moment_μB_per_formula_unit": 0.0, "band_gap_with_spin_orbit_eV": 1.91, "dimensions_of_bonding": 3, "is_polar": false, "nearest_neighbours_Å": {"W–O": 1.91, "Fe–O": 1.97, "Mg–O": 2.04}, "neighbours": {"Mg": "7 O (4 at 2.04 to 2.06, 2 at 2.40 to 2.42 and 1 at 2.84 Å) [1 more O at 3.13 Å]", "Fe": "6 O (2 at 1.97, 2 at 2.19 and 2 at 2.32 Å) [FeO₆ octahedron, uneven bonds, angles 78 to 102°]", "W": "6 O (2 at 1.91, 2 at 1.92 and 2 at 1.93 Å) [WO₆ octahedron]", "O1": "1 W at 1.93 Å, 2 Mg at 2.05 Å and 1 Fe at 2.32 Å", "O2": "1 W at 1.91 Å, 1 Fe at 1.97 Å and 3 Mg (1 at 2.04, 1 at 2.42 and 1 at 2.84 Å)", "O3": "1 W at 1.92 Å, 2 Mg at 2.06 and 2.40 Å and 1 Fe at 2.19 Å"}, "shortest_distances_of_other_pairs_Å": {"Mg–Fe": 2.99, "Mg–W": 3.11, "Mg–Mg": 3.56, "Fe–W": 3.68}, "lowest_mixture_of_other_formulas": [{"formula": "MgWO4", "space_group": "P2/c", "share_of_atoms": 0.6, "formation_energy_eV_per_atom": -2.603, "structure_is_from": "the Materials Project"}, {"formula": "MgFe2O4", "space_group": "P4_122", "share_of_atoms": 0.233, "formation_energy_eV_per_atom": -2.111, "structure_is_from": "the Materials Project"}, {"formula": "MgO", "space_group": "Fm-3m", "share_of_atoms": 0.133, "formation_energy_eV_per_atom": -3.047, "structure_is_from": "the Materials Project"}, {"formula": "Fe", "share_of_atoms": 0.033}], "energy_above_that_mixture_meV_per_atom": 67}, "structure": {"cell": {"a": 5.136, "b": 5.269, "c": 9.315, "beta": 123.26}, "sites": [["Mg", "4e", 0.2281, 0.0417, 0.7265], ["Fe", "2a", 0, 0, 0], ["W", "2d", 0.5, 0, 0.5], ["O", "4e", 0.147, 0.0982, 0.2771], ["O", "4e", 0.2257, 0.6765, 0.0444], ["O", "4e", 0.438, 0.2051, 0.0984]], "relaxed_in": "r²SCAN+U (U = 2.5 eV on Fe and 3 eV on W)", "before_relaxation": {"source": "a calculated one from the Materials Project", "space_group": "P2_1/c", "cell": {"a": 5.232, "b": 5.336, "c": 9.455, "beta": 123.42}, "sites": [["Mg", "4e", 0.2264, 0.0396, 0.7278], ["Fe", "2a", 0, 0, 0], ["W", "2d", 0.5, 0, 0.5], ["O", "4e", 0.1463, 0.0976, 0.275], ["O", "4e", 0.2259, 0.6742, 0.0456], ["O", "4e", 0.4376, 0.2011, 0.0961]]}}, "notes_on_the_results": {"notes": ["Through its 7 O, Mg shares a face with 1 Fe, edges with 3 Mg, 1 Fe and 3 W, and corners with 4 Mg, 2 Fe and 1 W. Through its 6 O, Fe shares faces with 2 Mg, edges with 2 Mg, and corners with 4 Mg and 6 W. Through its 6 O, W shares edges with 6 Mg, and corners with 2 Mg and 6 Fe.", "Another structure of this formula, one from the Materials Project in space group P1, lies 37 meV per atom below the crystal. That structure has a formation energy of −2.431 eV per atom and 10.7 Å³ per atom, and is listed with 10 atoms in its primitive cell. On its own mesh of k-points, that structure's gap is 1.8 eV in r²SCAN+U (a full calculation may find another magnetic order, and a gap that differs by about 1 eV).", "The lowest calculated mixture of competing phases rests on the fitted energy of Fe, with which that metal's compounds are usually off by 0.1 eV for each of its atoms, and seldom by over 0.3. Alloys and other metal-rich compounds of Fe are left out in r²SCAN+U, and one of them might lower the mixture.", "Occupations of the d shells' natural orbitals, out of 1 for each spin, with U = 2.5 eV on Fe and 3 eV on W: Fe, majority 1.00 × 2, 0.99 × 2, 0.98 and minority 0.98, 0.14, 0.07, 0.05, 0.03; W, 0.40 × 2, 0.35, 0.33, 0.32 in both spins.", "The electrons with a U may settle in several states, and this is the lowest that a search found in this cell."]}, "run_times": {"relaxation_and_ground_state": ["The learned potential PET-OMat, first guess at the structure, which DFT may not use (20 atoms): 12 s on 4 vCPUs (AMD EPYC).", "r²SCAN+U single point, 8 runs: from 10 s (20 atoms, 54 k-points, light settings) to 35 s (20 atoms, 60 k-points, spin-polarised) on 4 vCPUs (AMD EPYC), summing to 3.1 min.", "r²SCAN+U single point, 11 runs (spin-polarised): from 9 s (20 atoms, 54 k-points, light settings) to 50 s (40 atoms, 96 k-points) on 16 vCPUs (AMD EPYC), summing to 3.8 min.", "r²SCAN+U search for the lowest filling of the orbitals, 2 runs (spin-polarised, light settings): 38 s (40 atoms, 9 k-points) and 1.9 min (20 atoms, 12 k-points) on 4 vCPUs (AMD EPYC).", "r²SCAN+U relaxation (20 atoms, 48 k-points, spin-polarised, 6 steps): 26 s on 16 vCPUs (AMD EPYC).", "r²SCAN+U single point with band energies, 3 runs (40 atoms, spin-polarised): from 29 s (16 k-points, bands at 12 k-points) to 76 s (96 k-points, bands at 72 k-points) on 16 vCPUs (AMD EPYC), summing to 2.9 min.", "r²SCAN+U+SOC single point with band energies (40 atoms, 16 k-points, bands at 12 k-points): 7.3 min on 16 vCPUs (AMD EPYC).", "Together these used 4.2 vCPU-hours."]}}